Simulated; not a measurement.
{"formula": "K3LiPu2O9", "space_group": "P-3m1", "property": "electric field gradients and quadrupole couplings", "method": {"name": "r²SCAN+U (U = 1 eV on Pu)", "program": "dft", "known_error": "In our tests on 74 crystals, none a known magnet or with a U, 83 quadrupole couplings lay typically 10% from the measured ones, but small ones can be far off, and in four salts with nearly degenerate d orbitals Fe's Mössbauer splittings were mostly 1.6 to 3 times too large."}, "notes": ["The gradients are for atoms at rest. Vzz is the tensor's principal value of largest size. A coupling is the size of eQVzz/h, for the isotope's tabulated quadrupole moment Q (Stone, IAEA, INDC(NDS)-0833, 2021). A site's number counts its element's sites in the structure's order.", "Spin–orbit coupling is left out, which can move the gradients at and beside Pu. In our tests it moved some heavy elements' by next to nothing, and Bi's in Bi₂Se₃ by over half.", "The gradients are those of the magnetic state, whose order, uneven filling of the orbitals or slight distortion can give a site a gradient or an asymmetry that the structure's symmetry forbids. Where it makes a site's atoms differ, the largest is given. An NQR line leaves out the hyperfine field of that order, which would split it.", "The remaining notes are on the crystal's structure and ground state.", "With spin–orbit coupling a gap in r²SCAN+U is usually too narrow, so it needn't be nearer the real one than the gap without.", "r²SCAN+U can choose the wrong magnetic order, or give one to a crystal that really has none."], "caution": "The crystal's structure or ground state is in some doubt; see the notes after the results.", "values": {"sites": {"K1": {"Vzz_1e21_V_per_m2": -0.59, "asymmetry": 0.0, "isotope": "39K", "quadrupole_coupling_size_MHz": 0.856, "highest_NQR_line_MHz": 0.428}, "K2": {"Vzz_1e21_V_per_m2": 0.3, "asymmetry": 0.0, "isotope": "39K", "quadrupole_coupling_size_MHz": 0.437, "highest_NQR_line_MHz": 0.218}, "Li": {"Vzz_1e21_V_per_m2": 0.0}, "Pu": {"Vzz_1e21_V_per_m2": null}, "O1": {"Vzz_1e21_V_per_m2": 7.93, "asymmetry": 0.06, "isotope": "17O", "quadrupole_coupling_size_MHz": 4.91, "highest_NQR_line_MHz": 1.47}, "O2": {"Vzz_1e21_V_per_m2": 4.84, "asymmetry": 0.07, "isotope": "17O", "quadrupole_coupling_size_MHz": 2.99, "highest_NQR_line_MHz": 0.897}}}, "structure": {"cell": {"a": 5.881, "c": 7.252}, "sites": [["K", "1a", 0, 0, 0], ["K", "2d", "1/3", "2/3", 0.3483], ["Li", "1b", 0, 0, 0.5], ["Pu", "2d", "1/3", "2/3", 0.8297], ["O", "3e", 0.5, 0, 0], ["O", "6i", 0.1781, 0.8219, 0.6807]], "relaxed_in": "r²SCAN+U (U = 1 eV on Pu)", "starting_structure": "a calculated one from the Alexandria database"}, "ground_state": {"method": "r²SCAN+U", "program": "dft", "energy_above_hull_meV_per_atom": 77, "magnetic_order": "antiferromagnetic"}, "notes_on_the_results": {"notes": ["In 10²¹ V/m², Vzz comes out as +13.1 (asymmetry 0.00) at Pu. That isn't given as a value, since the f shell may be partly filled, and this calculation can't be relied on for which of its orbitals are filled.", "At Li, Vzz is under 0.005 in size, and is counted as zero.", "The remaining notes are on the crystal's structure and ground state.", "The ground state's moments on plutonium are the spins alone, without the orbital moments that spin–orbit coupling brings. The real moments on plutonium, and their order, may be quite different, or they may vanish.", "The electrons with a U may settle in several states, and this is the lowest that a search found in this cell."]}, "run_times": {"this_property": ["r²SCAN+U single point with electric field gradients (15 atoms, 240 k-points, spin-polarised): 13 s on 16 vCPUs (AMD EPYC)."]}}